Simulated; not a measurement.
{"formula": "Ca2MgAl2Si3O12", "space_group": "P-1", "property": "effective masses", "method": {"name": "r²SCAN without spin–orbit coupling or phonons, as the bare bands' conductivity masses, averaged over each edge's carriers at 300 K", "program": "The DFT code and BoltzTraP2 26.3.1", "known_error": "We have no test on bands as narrow as its holes', whose masses depend strongly on the functional, and whose real carriers often hop as small polarons, while in our tests the electrons' masses of 12 semiconductors were 8% off HSE06's."}, "notes": ["A carrier's mass is the harmonic mean over directions.", "The distance to the next band is the least at one k-point, among the states within 0.1 eV of the edge.", "Coordinates of k are in the reciprocal axes of the conventional cell.", "The remaining notes are on the crystal's structure and ground state.", "The gap in r²SCAN is typically 20 to 30% too narrow, by our tests."], "caution": "The crystal's structure or ground state is in some doubt; see the notes after the results.", "values": {"electron_mass_mₑ": 0.47, "electron_masses_by_direction_mₑ": {"at 18° from [111]": 0.44, "at 18° from [1−10]": 0.48, "at 10° from [10−1]": 0.49}, "electron_density_of_states_mass_mₑ": 0.46, "effective_density_of_conduction_states_at_300_K_per_cm3": 7.8e+18, "conduction_bottom_at": "Γ", "distance_to_the_next_conduction_band_eV": 1.19, "hole_mass_mₑ": 15, "hole_masses_by_direction_mₑ": {"at 20° from [110]": 6.9, "at 15° from [1−10]": 28, "at 16° from [01−1]": 41}, "hole_density_of_states_mass_mₑ": 15, "effective_density_of_valence_states_at_300_K_per_cm3": 1.5e+21, "valence_top_at": "near k = (−0.19, 0.21, 0.13)", "distance_to_the_next_valence_band_eV": 0.01}, "structure": {"cell": {"a": 6.505, "b": 6.546, "c": 10.558, "alpha": 78.29, "beta": 77.72, "gamma": 84.21}, "sites": [["Ca", "2i", 0.1887, 0.3094, 0.3766], ["Ca", "2i", 0.1953, 0.2963, 0.8707], ["Mg", "2i", 0.4049, 0.0947, 0.1257], ["Al", "2i", 0.314, 0.6105, 0.6079], ["Al", "2i", 0.4115, 0.0844, 0.6212], ["Si", "2i", 0.1147, 0.8113, 0.3624], ["Si", "2i", 0.1221, 0.7996, 0.8608], ["Si", "2i", 0.3076, 0.6238, 0.1139], ["O", "2i", 0.1096, 0.1059, 0.0896], ["O", "2i", 0.1233, 0.096, 0.5943], ["O", "2i", 0.1234, 0.6821, 0.2411], ["O", "2i", 0.1269, 0.6518, 0.7529], ["O", "2i", 0.1574, 0.6303, 0.4877], ["O", "2i", 0.1737, 0.6324, 0.9956], ["O", "2i", 0.2997, 0.9739, 0.3239], ["O", "2i", 0.3054, 0.9663, 0.806], ["O", "2i", 0.3885, 0.3903, 0.1647], ["O", "2i", 0.395, 0.3516, 0.6534], ["O", "2i", 0.4769, 0.7989, 0.0698], ["O", "2i", 0.4806, 0.8192, 0.5636]], "relaxed_in": "r²SCAN", "starting_structure": "a calculated one from the Materials Project"}, "ground_state": {"method": "r²SCAN", "program": "dft", "energy_above_hull_meV_per_atom": 6, "magnetic_order": "none"}, "notes_on_the_results": {"notes": ["The remaining notes are on the crystal's structure and ground state.", "Learned potentials relaxed some other structures of this formula and put them higher, and DFT didn't calculate them, so one may still be lower."]}, "run_times": {"this_property": ["r²SCAN single point with band energies, 6 runs (40 atoms, 24 k-points): from 9 s (bands at 1 k-point) to 87 s (bands at 320 k-points) on 16 vCPUs, summing to 4.0 min.", "BoltzTraP2, band interpolation and Boltzmann transport (40 atoms, 7 bands, 579 irreducible k-points): 5 s on 4 vCPUs (AMD EPYC).", "Together these used 65 vCPU-minutes."]}}